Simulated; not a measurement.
{"formula": "Fe4OF6", "space_group": "P-1", "property": "altermagnetism and spin splitting", "method": {"name": "r²SCAN+U (U = 2.5 eV on Fe)", "program": "dft", "known_error": "Its classing of a given order agreed with a second analysis for all 137 antiferromagnets in our tests, so it is as sure as the calculated order and structure."}, "notes": ["The remaining notes are on the crystal's structure and ground state.", "In our tests on five chlorides and bromides, the gap in r²SCAN with a U was up to 1.5 eV too narrow. We have tested no fluoride, whose gap may be several eV too narrow.", "r²SCAN+U can choose the wrong magnetic order, or give one to a crystal that really has none."], "caution": "The crystal's structure or ground state is in some doubt; see the notes after the results.", "values": {"is_altermagnet": false, "largest_spin_moment_within_a_sphere_μB": 3.49}, "structure": {"cell": {"a": 5.096, "b": 7.056, "c": 7.065, "alpha": 91.41, "beta": 90.26, "gamma": 90.51}, "sites": [["Fe", "2i", 0.0309, 0.2468, 0.0285], ["Fe", "2i", 0.0576, 0.2464, 0.5099], ["Fe", "2i", 0.4414, 0.9888, 0.2551], ["Fe", "2i", 0.4683, 0.4755, 0.2567], ["O", "2i", 0.2543, 0.2462, 0.2526], ["F", "2i", 0.1262, 0.7838, 0.2272], ["F", "2i", 0.2443, 0.5589, 0.5224], ["F", "2i", 0.2482, 0.5289, 0.9599], ["F", "2i", 0.2499, 0.9523, 0.536], ["F", "2i", 0.2553, 0.9796, 0.9396], ["F", "2i", 0.3788, 0.2658, 0.6959]], "relaxed_in": "r²SCAN+U (U = 2.5 eV on Fe)", "starting_structure": "a calculated one from the Materials Project"}, "ground_state": {"method": "r²SCAN+U", "program": "dft", "energy_above_hull_meV_per_atom": 37, "magnetic_order": "antiferromagnetic"}, "notes_on_the_results": {"notes": ["In the calculated order, spins are opposed in all of the Fe1–Fe4 pairs at 3.15 Å and in all of the Fe2–Fe3 pairs at 3.21 Å. An element's sites are numbered as they come in the structure. The real crystal's pattern can be another.", "It isn't an altermagnet, since an inversion takes one spin's atoms to the other's, which makes the two spins' bands the same at every k-point. None of the orders that were searched is one.", "The remaining notes are on the crystal's structure and ground state.", "The crystal's relaxation began in space group P1 with 22 atoms in the primitive cell, and ended within 0.03 Å of the higher symmetry of space group P-1.", "The lowest calculated mixture of competing phases rests on the fitted energy of Fe, with which that metal's compounds are usually off by 0.1 eV for each of its atoms, and seldom by over 0.3. Alloys and other metal-rich compounds of Fe are left out in r²SCAN+U, and one of them might lower the mixture."]}}